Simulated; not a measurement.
{"formula": "LaY2Co9", "space_group": "R-3m", "property": "plasma frequency and Fermi velocity", "method": {"name": "r²SCAN", "program": "The DFT code and BoltzTraP2 26.3.1", "known_error": "In our tests on 28 metals, its plasma frequencies missed the measured ones by 13% in the median and were mostly too high, most of all in the magnets Fe and FeSn, at 1.7 and 2.6 times the measured."}, "notes": ["BoltzTraP2 interpolated the bands from 826 irreducible k-points. The sums over the Fermi surface are at 300 K, without spin–orbit coupling. The plasma frequency is Drude's, unscreened. All electrons are taken to have one mean free path λ, which isn't calculated. Correlations that make electrons heavier are left out.", "These are the figures of the magnetic order that is given, and can change much with that order.", "The remaining notes are on the crystal's structure and ground state.", "r²SCAN puts the magnetic metals Cr, Fe and Co too low in energy beside many of their compounds, so one that has been made can seem unstable, most of all where that element is among its competing phases.", "r²SCAN can give a metal moments that are too large, or that the real one lacks, and can choose the wrong order."], "structure": {"cell": {"a": 5.148, "c": 23.709}, "sites": [["La", "3a", 0, 0, 0], ["Y", "6c", 0, 0, 0.1424], ["Co", "3b", 0, 0, 0.5], ["Co", "6c", 0, 0, 0.3267], ["Co", "18h", 0.1712, 0.8288, 0.2511]], "relaxed_in": "r²SCAN", "starting_structure": "a calculated one from the Alexandria database"}, "values": {"plasma_frequency_eV": 2.83, "rms_fermi_velocity_1e5_m_per_s": 2.27, "resistivity_times_mean_free_path_1e-16_ohm_m2": 18.0, "lowest_plasma_frequency_eV": 2.54, "highest_plasma_frequency_eV": 3.34, "resistivity_times_mean_free_path_along_best_axis_1e-16_ohm_m2": 13.7, "resistivity_times_mean_free_path_along_worst_axis_1e-16_ohm_m2": 21.2, "spin_polarisation_of_current_percent": 57}, "ground_state": {"method": "r²SCAN", "program": "dft", "energy_above_hull_meV_per_atom": 72, "magnetic_order": "ferromagnetic"}, "notes_on_the_results": {"notes": ["The plasma frequency is 2.54 eV in the ab plane and 3.34 along c, with a root mean square of 2.83.", "The resistivity times λ is 21.2 × 10⁻¹⁶ Ω m² in the ab plane and 13.7 along c, with a harmonic mean of 18.0.", "The mean plasma frequency is 2.51 eV for the majority spin and 1.31 eV for the minority spin, which add in squares. In these sums the two spins have 0.21 and 0.69 states per eV and atom, with root-mean-square velocities of 4.16 and 1.21 × 10⁵ m/s. With one relaxation time, the current's spin polarisation is 57%, in favour of the majority spin."]}, "run_times": {"this_property": ["r²SCAN single point with band energies, 10 runs (12 atoms, 500 k-points, spin-polarised): from 13 s (bands at 198 k-points) to 86 s (bands at 320 k-points) on 16 vCPUs, summing to 6.9 min.", "BoltzTraP2, band interpolation and Boltzmann transport, 4 runs (12 atoms): from 8 s (20 bands, 58 irreducible k-points) to 10 s (23 bands, 826 irreducible k-points) on 4 vCPUs (AMD EPYC), summing to 38 s.", "Together these used 1.9 vCPU-hours."]}}